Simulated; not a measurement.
{"film": "Mo", "face": "Mo(321)", "precursor": "MoO2(acac)2", "co_reactants": ["Si2H6"], "abbreviations": {"Hacac": "acetylacetone (enol), C5H8O2", "acac": "acetylacetonate, C5H7O2"}, "about": "A calculated cycle of thermal atomic layer deposition (ALD), in growth on one face of the film itself, so it says nothing of nucleation on another material. Its values are calculated, and use a measurement only where they say so. The precursor and the process may never have been tried, and volatility wasn't calculated. * marks an adsorbed species, (g) a gas and (s) a solid. Formulas show which atoms are joined, and no multiple bonds.", "caveat": "In rev-vdW-DF2's tests of this slab with Cl, CO and an adatom, a finer k-mesh than the energies' moved an energy of adsorption by up to 0.02 eV (0.9%), a wider cell (where the site was the same) by 0.010 eV (0.5%), and more held layers by 0.007 eV (0.4%), where the percentages are of those energies' mean size.", "series": ["Thermal ALD on Mo(321) with Si2H6, in which the metal's precursor changes", "Thermal ALD on Mo(321) from MoO2(acac)2, in which the co-reactant changes", "Thermal ALD from MoO2(acac)2 and Si2H6, in which the film or its face changes"], "conditions": "MoO2(acac)2 at 10 Pa for 2 s, then Si2H6 at 100 Pa for 10 s, each followed by 5 s in vacuum.", "method": {"slab": "The slab was cut from the crystal at rev-vdW-DF2's lattice (a = 3.149 Å), and is 8.2 Å thick, with its lowest 45% of atoms held. It has narrow (110) terraces, between close-packed steps.", "dft": "Plane-wave PAW DFT in our DFT code. Each adsorbed fragment and each step was calculated alone on a slab about 11 to 14 Å wide. Learned potentials proposed poses and paths, and rev-vdW-DF2 gave the structures and the adsorbates' harmonic vibrations. r²SCAN+rVV10, optB88-vdW and RPBE are single points on those. optB88-vdW is close kin to rev-vdW-DF2, so their agreement shows little. RPBE has no dispersion, and can leave a molecule unbound on those structures, which acts as a false barrier to its landing, so its kinetics means little for bulky precursors.", "network": "The steps were listed by rule: the loss of each ligand, the scissions of small fragments, chosen transfers of H and of ligands, and the ways to volatile products. A step outside that list may be faster. A metal complex or silane that any of our cycles doses is taken only in the pose in which it lands, even where a step makes it on the face. Some have a form that is lower by 0.2 to about 2 eV, so such a step can be far too slow. A larger ligand breaks down only by the one or two routes that a rough search with the learned potential PET-MAD found easiest, and takes H in one order. That choice matters: for one Ru precursor, adding other cycles' carbon fragments cut the growth 7 to 600 times, and the precursor's own deposition thousands of times.", "rates": "Harmonic transition-state theory, on the adsorbates' own modes less a saddle's lowest, with those under 50 cm⁻¹ raised to that, and ideal gases with their full entropy. There's no tunnelling, and equivalent paths count once. Diffusion and a molecule's landing in its adsorbed state are assumed to have no barrier. An atom joins or leaves a solid, with no barrier, as a bare adatom. On a flat face a lone one usually lies well above the solid, so the last ligand may leave more easily at a real step or island. A metal atom can also do so with one of the face's O, as at a kink, and in a further run with one halogen. Either can give etching, which may or may not be real. Where DFT's layers of a compound film's own elements, or of Al or Zn, gather into islands, atoms also pass straight between those and the solids, which can speed etching as well as growth, though a step's values are a lone adatom's. Other atoms first have to leave theirs.", "simulation": "Our own mean-field rate equations, with 15 sites a nm² and nothing fitted to measurements, ran from the clean face for up to 100 cycles. Residues can go on building up for thousands, so even a growth that isn't marked as still changing may later fall, or stop. By-products never return, one with a metal, Si or B but no C or H leaves no faster than its vapour pressure in that functional allows (where it isn't also a reactant, and the calculated solids and 100 Pa of O2 can make it up; RPBE's is often many powers of ten above the others', and can give false etching), and the face keeps its structure. In a cycle, residues stay on top and block the face, and a solid that their chemical potentials favour is only noted. The precursor was also run by itself, on the steps that all its cycles on this face share, and once more with its metal's carbides, nitrides, oxides and phosphides free to grow and one atomic layer of the film within reach. Any carbon of its own can also become graphite, with no barrier, in a third such run, and in no other. In those three its own O, and its N except on a nitride, are crowded as its other fragments are. No other solid has a surface of its own, so the model can miss the growth of an oxide that ends a real window. The cycles ended sooner only where they repeated exactly, or were very slow to integrate. Any others are marked as still changing if their deposit varied by over 5% plus 0.005 atoms a nm² in the last 30, unless they swing. A swing's mean can depend on the time steps. Si or B that nothing takes up stays adsorbed, so its dose limits itself by assumption. Bare foreign adatoms that are under 1e-20 a site name no solid, unless the face also holds islands of them, or bare carbon chains.", "crowding": "A fragment's binding weakens as in DFT's layers of it, or of one with the same two or more atoms other than H, and steeply beyond the densest, which a small cell can make too sharp for a large ligand. Any other, and NH3, is raised by the layer's spreading pressure times its van der Waals footprint, and if it's volatile by at most its binding. Any attraction in DFT's layers is left out, unless single atoms gather into islands. A gas with a calculated vapour pressure counts as volatile above 1e-4 Pa, a sharp switch that can itself start or stop the growth. Only this cycle's own layers lend their curves, so another cycle on this face may crowd the same fragment differently. A molecule that may lie on top of the layer takes almost no room, so one that evaporates slowly can pile up past a layer. A metal complex's saddle is raised as its reactants are, and any other by the mean of its two sides. There are no hydrogen bonds between unlike species, so NH3 and H2O are hindered too much. In 5678 of our rev-vdW-DF2 calculations of a fragment or a saddle in a layer of another, made after this rule was chosen, the mean rise was 0.52 eV, and 0.80 eV by this rule, whose mean error was 0.50 eV (77% of the rises' mean size). 40% of those layers were of O, CO, Cl or F, and 75% on pure metals. A full layer can jam, since a step's products need their whole size in it, which can give a false lack of growth. Growth can be very sensitive to those sizes: making one residue 7% smaller cut one cycle's a hundredfold, and giving fragments that differ only in H their own sizes, in place of one, moved some onsets by over 200 K, in several functionals alike. The model also assumes that H crowds only H, that bare metal atoms crowd only each other, that a co-reactant's own O, N, halogen, Si, B, Al or Zn species crowd only each other (but for O beside a halide or oxide precursor), and that all the rest crowd each other. In DFT's layers those groups do crowd each other. The assumption stands in for a real layer's defects and for reactions on top of it, so the groups' amounts can add up to more than a real face holds. One further run has a single group. Where a layer was calculated in two cells, and its lone fragment binds more strongly in the wider one than in the narrower, that gain is left out, as is any smaller repulsion."}, "checks_against_measurements": ["This model missed our pass mark against published processes (70% of each outcome right, and temperatures within 50 K, better than guessing their median and 75% in order). So did an earlier version, whose cases guided its changes. It ran at its own doses, on flat faces, and is fitted to no case, but wasn't built blind to any. Growth counted, self-limited or not, at any temperature that the paper tried, unless one foreign solid stayed favoured. The figures are rev-vdW-DF2's. Its new cases are too few for a pass. Of 6 processes that grew the metal, it grew it in 3, but all of those are just old cases with one more dose. In 6 that grew an oxide or a nitride, it grew no metal, but nothing else either. For 7 precursors, its temperatures of decomposition were a mean 219 K from the published ones (42% of the absolute temperature; +162 K with its sign), or 120 K (23%; +40 K) if their carbon can become graphite, against 85 K for guessing their median. Many of the published ones are only upper bounds, and one is disputed. On the old cases, which are no test of the changes, it grew the metal in 19 of the 24 that did (RPBE in 4, and rev-vdW-DF2 in 2 if every adsorbate crowds every other), and wrongly in 3 of the 11 that didn't. It was off by 78 K (16%; +58 K) in 18 lowest reported temperatures of growth, against 47 K for guessing, and by 267 K (50%; +255 K) in 8 of decomposition, or 126 K (24%; +37 K) with graphite, against 86 K. Temperatures outside 50 to 650 °C count as those ends, and without graphite 9 of the 15 precursors didn't decompose below 650 °C. Most of the processes that grew the metal burn the ligands of Ru, Rh or Ir, and none confirms the model's growth from a chloride, or of a silicide or an aluminide.", "Against the tabulated enthalpies of 26 whole reactions of 12 precursors (halides, carbonyls and RuO₄), for each molecule of precursor, the mean absolute error was 1.57 eV (47% of the mean size) in rev-vdW-DF2, 1.59 (47%) in r²SCAN+rVV10, 1.94 (57%) in optB88-vdW and 1.76 (52%) in RPBE. Every one was too far uphill in every method, so the methods' spread doesn't show this error. VASP repeated three of them in all but RPBE, and was a further 0.05 to 0.36 eV uphill (2% to 13% of the error). In rev-vdW-DF2, 93 differences between them of over 0.3 eV (5.1 on average) were 15% off, and 95% had the right sign. So rev-vdW-DF2 missed our pass mark (0.5 eV and 15%). For 3 that burn two precursors' ligands, the mean absolute error was 5.53 eV (8.9% of the mean size) in rev-vdW-DF2, 4.46 (7.1%) in r²SCAN+rVV10, 5.67 (9.1%) in optB88-vdW and 4.88 (7.8%) in RPBE. So rev-vdW-DF2 missed our pass mark (the same).", "Against 15 barriers of small molecules on Ru, Rh, Ir and NiAl, derived from measurements (three are those of functionals that match molecular beams, one of them RPBE), the mean absolute error was 0.41 eV (46% of the mean size) in rev-vdW-DF2, 0.50 (55%) in r²SCAN+rVV10, 0.35 (39%) in optB88-vdW and 0.16 (18%) in RPBE. On average rev-vdW-DF2 put the 7 from the gas 0.56 eV (77%) too low, the 5 splittings on the surface 0.29 eV (31%) too low and the 3 recombinations 0.28 eV (22%) too high. In rev-vdW-DF2, 29 differences between them of over 0.2 eV (0.87 on average) were 58% off, and 86% had the right sign. So rev-vdW-DF2 missed our pass mark (0.2 eV and 25%, with differences under 50% off and 85% right in sign). RPBE met it. Trends between faces are barely tested. No measured case had a halogen, a precursor or a large ligand, or was on Mo or a silicide.", "Against 9 binding energies of H, O and small molecules on Ru, Rh and Ir, derived from measurements, the mean absolute error was 0.33 eV (29% of the mean size) in rev-vdW-DF2, 0.49 (43%) in r²SCAN+rVV10, 0.33 (29%) in optB88-vdW and 0.29 (25%) in RPBE. In rev-vdW-DF2, all of them were too strong. RPBE's error is mostly that of NH₃ and two alkanes, which it binds too weakly or not at all. In rev-vdW-DF2, 7 differences between them of over 0.2 eV (0.61 on average) were 25% off, and 100% had the right sign. So rev-vdW-DF2 missed our pass mark (0.2 eV and 25%, with differences under 50% off and 85% right in sign). Trends between faces are barely tested. No measured case had a halogen, a precursor or a large ligand, or was on Mo or a compound."], "this_network": {"fragments": 109, "steps": {"with a saddle": 190, "with no saddle on their lowest proposed path": 6, "with an estimated top": 6, "dropped, since a fragment of theirs falls apart by itself": 2}, "layers": 14}, "how_steps_are_given": "Each functional's list is the reaction energy and the barrier (electronic, in eV), and log10 of the rate constant per second at 200, 300 and 400 °C. All are for the bare face, and count from reactants that lie apart, so crowding changes them. A rate is the constant times each reactant's coverage, and a landing's is for one site at its dose's pressure. The bonds and the prefactor are rev-vdW-DF2's, and the prefactor goes with the electronic barrier at 300 °C. The lists of fastest steps rank only scissions, chosen transfers and desorption, and not additions or most other reverse steps, which may be faster.", "cycle": {"simulation": "rev-vdW-DF2's at 400 °C", "outcome": "no growth of Mo, with solid MoSi2 favoured", "route": "A closed route for one unit of film, which doesn't run at any useful rate. It's pieced together from the commonest steps in any of that simulation's cycles, with a preference for taking up a co-reactant and for ordinary by-products.", "net": {"reaction": "MoO2(acac)2(g) + 2 Si2H6(g) → Mo(s) + 2 CH3C(O)CHCCH2(g) + 4 SiO(g) + 7 H2(g)", "electronic energy, and free energy at 200, 300 and 400 °C with each gas at 1 bar, in eV": {"rev-vdW-DF2": [9.28, 1.84, 0.47, -0.91], "r²SCAN+rVV10": [11.22, 3.78, 2.4, 1.03], "optB88-vdW": [9.31, 1.87, 0.49, -0.88], "RPBE": [8.44, 1.0, -0.38, -1.75]}, "agreement": "The functionals disagree on the sign at 300 °C, where they differ by up to 2.78 eV, or 297% of its mean size.", "by_other_methods": {"about": "Enthalpy at 298 K, partly from measurement. The gases and the solid's free atoms are in each method, in Gaussians, with rev-vdW-DF2's vibrations. The atoms condense by their elements' measured enthalpies of sublimation (CRC Handbook, 2000), and a compound forms from its elements in rev-vdW-DF2. It has no spin–orbit coupling, whose lowering of a heavy atom would put deposition further downhill. No rate or simulation uses it. Against the tabulated enthalpies of 12 reductions of gaseous halides and oxides by H₂, the mean absolute error was 0.46 eV (20% of the mean size) in ωB97M-V, 0.55 (23%) in ωB97M(2) and 0.35 (15%) in CCSD(T). So ωB97M-V missed our pass mark (0.5 eV and 15%). On the 26 reactions by which the slabs' methods were checked, the mean absolute error was 0.72 eV (21% of the mean size) in ωB97M-V, 0.85 (25%) in ωB97M(2) and 0.32 (9.4%) in CCSD(T). On the 3 that burn ligands, the mean absolute error was 1.68 eV (2.7% of the mean size) in ωB97M-V, 1.68 (2.7%) in ωB97M(2) and 0.32 (2.1%) in CCSD(T) (on the 1 that gave a value). No scored case had Rh or Ir.", "enthalpy_at_25_°C_eV": {"CCSD(T)": 7.71, "ωB97M-V": 7.23, "ωB97M(2)": 8.12}}}, "doses": [{"dose": "MoO2(acac)2", "sum": "MoO2(acac)2(g) + 4 Si* → Mo(s) + 2 CH3C(O)CHCCH2(g) + 4 SiO(g) + H2(g)", "steps": [{"step": "MoO2(acac)2(g) → MoO2(acac)2*", "rev-vdW-DF2": [-7.17, 0.0, 3.7, 3.6, 3.6], "r²SCAN+rVV10": [-8.0, 0.0, 3.7, 3.6, 3.6], "optB88-vdW": [-6.97, 0.0, 3.7, 3.6, 3.6], "RPBE": [-3.54, 0.0, 3.7, 3.6, 3.6]}, {"step": "MoO2(acac)2* → MoO2(acac)* + acac*", "note": "Its lowest proposed path had no saddle. Any further barrier is the height of a pose on that path over the lowest one.", "rev-vdW-DF2": [-1.91, 7.7, 8.7, 9.4], "r²SCAN+rVV10": [-2.15, 0.55, 6.6, 7.8, 8.7], "optB88-vdW": [-1.71, 0.23, 10.0, 10.6, 11.1], "RPBE": [-1.48, 0.0, 13.0, 13.1, 13.1], "log10_prefactor": 12.6}, {"step": "MoO2(acac)* → MoO(acac)* + O*", "rev-vdW-DF2": [-0.87, 0.28, 9.9, 10.5, 10.8], "r²SCAN+rVV10": [-0.92, 0.32, 9.6, 10.2, 10.6], "optB88-vdW": [-0.94, 0.25, 10.2, 10.7, 11.0], "RPBE": [-0.99, 0.11, 11.8, 12.0, 12.1], "bonds_at_the_saddle": "Mo–O 2.62 Å", "log10_prefactor": 13.0}, {"step": "MoO(acac)* → MoO* + acac*", "rev-vdW-DF2": [0.17, 0.67, 6.0, 7.3, 8.2], "r²SCAN+rVV10": [0.23, 0.77, 4.9, 6.4, 7.4], "optB88-vdW": [0.18, 0.54, 7.3, 8.4, 9.2], "RPBE": [-0.06, 0.21, 10.9, 11.4, 11.7], "bonds_at_the_saddle": "Mo–C 3.02 Å", "log10_prefactor": 13.2}, {"step": "acac* → CH3C(O)CHC(CH2)O* + H*", "times": "2", "rev-vdW-DF2": [-0.64, 0.38, 10.0, 10.5, 10.9], "r²SCAN+rVV10": [-0.77, 0.36, 10.1, 10.6, 11.0], "optB88-vdW": [-0.58, 0.42, 9.6, 10.2, 10.6], "RPBE": [-0.47, 0.53, 8.4, 9.2, 9.8], "bonds_at_the_saddle": "C–H 1.46 Å", "log10_prefactor": 13.8}, {"step": "CH3C(O)CHC(CH2)O* → CH3C(O)CHCCH2* + O*", "times": "2", "rev-vdW-DF2": [-1.24, 0.69, 6.5, 7.8, 8.7], "r²SCAN+rVV10": [-1.29, 0.81, 5.2, 6.7, 7.8], "optB88-vdW": [-1.21, 0.59, 7.6, 8.6, 9.4], "RPBE": [-1.16, 0.4, 9.5, 10.3, 10.8], "bonds_at_the_saddle": "C–O 1.91 Å", "log10_prefactor": 13.8}, {"step": "CH3C(O)CHCCH2* → CH3C(O)CHCCH2(g)", "times": "2", "rev-vdW-DF2": [4.66, 4.66, -29.5, -20.8, -14.8], "r²SCAN+rVV10": [5.11, 5.11, -34.3, -24.8, -18.2], "optB88-vdW": [4.47, 4.47, -27.5, -19.2, -13.4], "RPBE": [2.9, 2.9, -10.7, -5.3, -1.6], "log10_prefactor": 20.2}, {"step": "MoO* → Mo(s) + O*, as at a kink, with no saddle by assumption", "reaction_energy_eV": {"rev-vdW-DF2": -0.34, "r²SCAN+rVV10": -0.37, "optB88-vdW": -0.3, "RPBE": -0.28}}, {"step": "Si* + O* → SiO*", "times": "4", "rev-vdW-DF2": [0.86, 3.9, 5.5, 6.6], "r²SCAN+rVV10": [0.49, 1.01, 2.3, 4.2, 5.5], "optB88-vdW": [0.43, 0.85, 4.0, 5.6, 6.7], "RPBE": [0.41, 0.81, 4.4, 5.9, 7.0], "bonds_at_the_saddle": "O–Si 2.39 Å", "log10_prefactor": 13.1}, {"step": "SiO* → SiO(g)", "times": "4", "rev-vdW-DF2": [4.48, 4.48, -30.4, -22.2, -16.5], "r²SCAN+rVV10": [5.09, 5.09, -36.9, -27.6, -21.1], "optB88-vdW": [4.32, 4.32, -28.7, -20.8, -15.3], "RPBE": [3.88, 3.88, -24.0, -16.9, -12.0], "log10_prefactor": 17.2}, {"step": "2 H* → H2*", "rev-vdW-DF2": [1.09, 1.13, 1.6, 3.8, 5.3], "r²SCAN+rVV10": [1.22, 1.23, 0.1, 2.6, 4.3], "optB88-vdW": [1.1, 1.15, 1.4, 3.6, 5.1], "RPBE": [1.1, 1.13, 1.5, 3.7, 5.2], "bonds_at_the_saddle": "H–H 1.11 Å", "log10_prefactor": 13.7}, {"step": "H2* → H2(g)", "rev-vdW-DF2": [0.44, 0.44, 10.3, 11.0, 11.5], "r²SCAN+rVV10": [0.57, 0.57, 8.9, 9.9, 10.5], "optB88-vdW": [0.41, 0.41, 10.6, 11.3, 11.8], "RPBE": [0.27, 0.27, 12.1, 12.5, 12.8], "log10_prefactor": 14.9}]}, {"dose": "Si2H6", "sum": "2 Si2H6(g) → 6 H2(g) + 4 Si*", "steps": [{"step": "Si2H6(g) → Si2H6*", "times": "2", "rev-vdW-DF2": [-2.76, 0.0, 5.0, 5.0, 4.9], "r²SCAN+rVV10": [-3.17, 0.0, 5.0, 5.0, 4.9], "optB88-vdW": [-2.53, 0.0, 5.0, 5.0, 4.9], "RPBE": [-1.87, 0.0, 5.0, 5.0, 4.9]}, {"step": "Si2H6* → SiHSiH* + 4 H*, with no saddle by assumption", "times": "2", "note": "Many starts of Si2H6* fell apart as they relaxed on the learned potential PET-MAD, so the simulation lets it split and rejoin with no saddle, beside any path that has one. DFT didn't test that.", "reaction_energy_eV": {"rev-vdW-DF2": -3.93, "r²SCAN+rVV10": -4.36, "optB88-vdW": -3.76, "RPBE": -3.82}}, {"step": "SiHSiH* → 2 SiH*", "times": "2", "rev-vdW-DF2": [-0.26, 0.44, 8.2, 9.1, 9.7], "r²SCAN+rVV10": [-0.28, 0.53, 7.2, 8.2, 9.0], "optB88-vdW": [-0.25, 0.37, 8.9, 9.6, 10.1], "RPBE": [-0.16, 0.47, 7.8, 8.7, 9.4], "bonds_at_the_saddle": "Si–Si 4.04 Å", "log10_prefactor": 12.9}, {"step": "SiH* → Si* + H*", "times": "4", "rev-vdW-DF2": [-0.68, 0.03, 12.9, 12.9, 12.9], "r²SCAN+rVV10": [-0.74, 0.04, 12.7, 12.8, 12.8], "optB88-vdW": [-0.7, 0.03, 12.8, 12.9, 12.9], "RPBE": [-0.71, 0.03, 12.9, 12.9, 13.0], "bonds_at_the_saddle": "Si–H 1.81 Å", "log10_prefactor": 13.2}, {"step": "2 H* → H2*", "times": "6", "values": "as above"}, {"step": "H2* → H2(g)", "times": "6", "values": "as above"}]}]}, "competing_reactions": {"fastest_steps_of_each_reactant_and_ligand": {"MoO2(acac)2*": [{"step": "MoO2(acac)2* → MoO(acac)2* + O*", "rev-vdW-DF2": [-1.41, 0.14, 10.9, 11.1, 11.3], "r²SCAN+rVV10": [-1.65, 0.14, 10.8, 11.1, 11.3], "optB88-vdW": [-1.26, 0.15, 10.8, 11.0, 11.2], "RPBE": [-0.81, 0.15, 10.7, 11.0, 11.2], "bonds_at_the_saddle": "Mo–O 3.33 Å", "log10_prefactor": 12.3}, {"step": "MoO2(acac)2* → MoO2(acac)* + acac*", "values": "as above"}, {"step": "MoO2(acac)2* → MoO2(CH3C(O)CHC(CH2)O)(acac)* + H*", "rev-vdW-DF2": [-1.48, 0.59, 7.7, 8.6, 9.3], "r²SCAN+rVV10": [-1.71, 0.5, 8.6, 9.4, 9.9], "optB88-vdW": [-1.28, 0.62, 7.3, 8.3, 9.1], "RPBE": [-0.7, 0.42, 9.5, 10.1, 10.6], "bonds_at_the_saddle": "C–H 1.40 Å", "log10_prefactor": 13.8}, {"step": "MoO2(acac)2* → MoO2(acac)2(g)", "rev-vdW-DF2": [7.17, 7.17, -55.4, -41.9, -32.5], "r²SCAN+rVV10": [8.0, 8.0, -64.3, -49.3, -38.8], "optB88-vdW": [6.97, 6.97, -53.3, -40.2, -31.0], "RPBE": [3.54, 3.54, -16.8, -10.0, -5.3], "log10_prefactor": 21.1}], "Si2H6*": [{"step": "Si2H6* → SiHSiH* + 4 H*, with no saddle by assumption", "values": "as above"}, {"step": "Si2H6* → Si2H6(g)", "rev-vdW-DF2": [2.76, 2.76, -13.0, -7.8, -4.2], "r²SCAN+rVV10": [3.17, 3.17, -17.4, -11.4, -7.3], "optB88-vdW": [2.53, 2.53, -10.5, -5.7, -2.4], "RPBE": [1.87, 1.87, -3.5, 0.1, 2.5], "log10_prefactor": 16.5}], "acac*": [{"step": "acac* → CH3C(O)CHC(CH2)O* + H*", "values": "as above"}, {"step": "acac* + O* → CH3C(O)CHC(CH2)O* + OH*", "rev-vdW-DF2": [0.14, 1.26, 0.3, 2.5, 4.1], "r²SCAN+rVV10": [0.08, 1.33, -0.5, 1.9, 3.6], "optB88-vdW": [0.2, 1.14, 1.6, 3.6, 5.0], "RPBE": [0.19, 1.04, 2.6, 4.4, 5.7], "bonds_at_the_saddle": "C–H 1.46 Å, H–O 1.19 Å", "log10_prefactor": 13.6}]}, "the_precursor_alone": {"about": "One dose and purge of the precursor on the clean face at 400 °C, in rev-vdW-DF2's simulation.", "gases_given_off_less_taken_up_per_nm2": {"H2(g)": 15, "CO(g)": 12, "MoO2(acac)2(g)": -2.1}, "left_on_each_nm2": {"C*": 5.3, "C2*": 1.9, "O*": 0.85}, "one_of_its_routes": "MoO2(acac)2(g) → Mo(s) + 6 CO(g) + 7 H2(g) + 4 C*", "steps": [{"step": "MoO2(acac)2(g) → MoO2(acac)2*", "values": "as above"}, {"step": "MoO2(acac)2* → MoO2(acac)* + acac*", "values": "as above"}, {"step": "MoO2(acac)* → MoO(acac)* + O*", "values": "as above"}, {"step": "MoO(acac)* → MoO* + acac*", "values": "as above"}, {"step": "acac* → CH3C(O)CHC(CH2)O* + H*", "times": "2", "values": "as above"}, {"step": "CH3C(O)CHC(CH2)O* → CH2C(O)CHC(CH2)O* + H*", "times": "2", "rev-vdW-DF2": [-0.37, 0.55, 7.9, 8.8, 9.3], "r²SCAN+rVV10": [0.56, 7.8, 8.6, 9.2], "optB88-vdW": [-0.36, 0.6, 7.4, 8.3, 9.0], "RPBE": [-0.2, 0.75, 5.7, 6.9, 7.8], "bonds_at_the_saddle": "C–H 1.46 Å", "log10_prefactor": 13.6}, {"step": "CH2C(O)CHC(CH2)O* → CH2C(O)CHC(CH)O* + H*", "times": "2", "rev-vdW-DF2": [-0.73, 0.47, 9.5, 10.0, 10.5], "r²SCAN+rVV10": [-0.85, 0.46, 9.6, 10.2, 10.6], "optB88-vdW": [-0.66, 0.58, 8.3, 9.1, 9.6], "RPBE": [-0.54, 0.72, 6.8, 7.8, 8.6], "bonds_at_the_saddle": "C–H 1.56 Å", "log10_prefactor": 14.2}, {"step": "CH2C(O)CHC(CH)O* → CH2C(O)CHC(C)O* + H*", "times": "2", "rev-vdW-DF2": [-0.62, 0.3, 10.9, 11.4, 11.7], "r²SCAN+rVV10": [-0.69, 0.31, 10.8, 11.2, 11.5], "optB88-vdW": [-0.65, 0.33, 10.5, 11.0, 11.4], "RPBE": [-0.66, 0.32, 10.7, 11.2, 11.5], "bonds_at_the_saddle": "C–H 1.50 Å", "log10_prefactor": 14.0}, {"step": "CH2C(O)CHC(C)O* → CH2C(O)CC(C)O* + H*", "times": "2", "rev-vdW-DF2": [-0.05, 1.07, 3.6, 5.3, 6.5], "r²SCAN+rVV10": [-0.11, 1.12, 3.1, 4.9, 6.1], "optB88-vdW": [0.12, 1.28, 1.3, 3.4, 4.9], "RPBE": [0.12, 1.29, 1.2, 3.3, 4.8], "bonds_at_the_saddle": "C–H 1.61 Å", "log10_prefactor": 14.7}, {"step": "CH2C(O)CC(C)O* → CHC(O)CC(C)O* + H*", "times": "2", "rev-vdW-DF2": [-0.58, 0.39, 10.1, 10.7, 11.0], "r²SCAN+rVV10": [-0.66, 0.4, 10.0, 10.6, 11.0], "optB88-vdW": [-0.6, 0.44, 9.6, 10.2, 10.7], "RPBE": [-0.62, 0.4, 10.0, 10.5, 10.9], "bonds_at_the_saddle": "C–H 1.54 Å", "log10_prefactor": 14.1}, {"step": "CHC(O)CC(C)O* → CC(O)CC(C)O* + H*", "times": "2", "rev-vdW-DF2": [0.08, 0.91, 5.1, 6.5, 7.5], "r²SCAN+rVV10": [0.01, 0.92, 5.0, 6.4, 7.5], "optB88-vdW": [0.08, 1.01, 4.1, 5.7, 6.8], "RPBE": [0.03, 0.98, 4.4, 6.0, 7.1], "bonds_at_the_saddle": "C–H 1.64 Å", "log10_prefactor": 14.6}, {"step": "CC(O)CC(C)O* → CC(C)O* + CCO*", "times": "2", "rev-vdW-DF2": [-0.15, 1.2, 1.5, 3.7, 5.2], "r²SCAN+rVV10": [-0.18, 1.2, 1.6, 3.7, 5.2], "optB88-vdW": [-0.11, 1.28, 0.7, 2.9, 4.5], "RPBE": [-0.25, 1.19, 1.7, 3.8, 5.3], "bonds_at_the_saddle": "C–C 2.17 Å", "log10_prefactor": 14.2}, {"step": "CC(C)O* → CCO* + C*", "times": "2", "rev-vdW-DF2": [-0.25, 1.03, 3.2, 5.0, 6.3], "r²SCAN+rVV10": [-0.33, 1.06, 2.8, 4.7, 6.1], "optB88-vdW": [-0.31, 1.03, 3.2, 5.0, 6.3], "RPBE": [-0.34, 0.98, 3.7, 5.5, 6.7], "bonds_at_the_saddle": "C–C 2.15 Å", "log10_prefactor": 14.1}, {"step": "CCO* → CO* + C*", "times": "4", "rev-vdW-DF2": [0.04, 0.85, 4.3, 5.8, 6.9], "r²SCAN+rVV10": [0.06, 0.98, 2.9, 4.7, 6.0], "optB88-vdW": [0.04, 0.85, 4.3, 5.8, 6.9], "RPBE": [0.0, 0.85, 4.3, 5.9, 6.9], "bonds_at_the_saddle": "C–C 1.98 Å", "log10_prefactor": 13.3}, {"step": "MoO* → Mo(s) + O*, as at a kink, with no saddle by assumption", "values": "as above"}, {"step": "C* + O* → CO*", "times": "2", "rev-vdW-DF2": [1.35, 1.9, -6.9, -3.4, -0.9], "r²SCAN+rVV10": [1.5, 2.06, -8.6, -4.8, -2.1], "optB88-vdW": [1.36, 1.9, -6.9, -3.4, -0.9], "RPBE": [1.21, 1.83, -6.2, -2.8, -0.4], "bonds_at_the_saddle": "C–O 1.81 Å", "log10_prefactor": 13.3}, {"step": "CO* → CO(g)", "times": "6", "rev-vdW-DF2": [2.23, 2.23, -7.3, -3.2, -0.4], "r²SCAN+rVV10": [2.42, 2.42, -9.3, -4.9, -1.8], "optB88-vdW": [2.12, 2.12, -6.1, -2.3, 0.4], "RPBE": [1.59, 1.59, -0.5, 2.4, 4.4], "log10_prefactor": 16.4}, {"step": "2 H* → H2*", "times": "7", "values": "as above"}, {"step": "H2* → H2(g)", "times": "7", "values": "as above"}]}, "by_thermodynamics": {"about": "Each reactant's most favourable overall reaction by itself or with the film, whatever its rate, among the calculated solids and this network's gases, by rev-vdW-DF2's free energy at 300 °C.", "MoO2(acac)2": {"reaction": "22 Mo(s) + MoO2(acac)2(g) → 10 Mo2C(s) + 3 MoO2(s) + 7 H2(g)", "electronic energy, and free energy at 200, 300 and 400 °C with each gas at 1 bar, in eV": {"rev-vdW-DF2": [-9.83, -14.19, -14.71, -15.26], "r²SCAN+rVV10": [-9.15, -13.51, -14.02, -14.58], "optB88-vdW": [-9.86, -14.22, -14.74, -15.29], "RPBE": [-4.79, -9.15, -9.66, -10.22]}, "agreement": "The functionals agree on the sign at 300 °C, where they differ by up to 5.08 eV, or 38% of its mean size."}, "Si2H6": {"reaction": "6 Mo(s) + Si2H6(g) → 2 Mo3Si(s) + 3 H2(g)", "electronic energy, and free energy at 200, 300 and 400 °C with each gas at 1 bar, in eV": {"rev-vdW-DF2": [-2.99, -3.95, -4.12, -4.3], "r²SCAN+rVV10": [-3.22, -4.17, -4.35, -4.53], "optB88-vdW": [-2.51, -3.47, -3.64, -3.82], "RPBE": [-2.61, -3.56, -3.74, -3.92]}, "agreement": "The functionals agree on the sign at 300 °C, where they differ by up to 0.71 eV, or 18% of its mean size."}}, "decomposition_in_the_gas": {"method": "Single points in Gaussian bases in our DFT code, on PBE0-D3(BJ) structures, for the single steps that a search with the learned potential OrbMol-v2 found likeliest. Saddles have transition-state theory's rates, and bonds that break without one a ceiling, from rejoining at every collision. The rates are for 10 Pa of the vapour in 100 Pa of N2, and are forward ones alone, so less is lost where the products rejoin. Surfaces, chains and routes of several steps aren't counted, and can be far faster. Against 5 measured rates of silanes' and aluminium alkyls' eliminations at high pressure, the rates were off by a mean factor of 18.1 in ωB97M-V, 19.8 in PBE0-D3(BJ) and 86.0 in r²SCAN-D4. As free-energy barriers, in ωB97M-V, 8 differences between them of over 0.2 eV (0.68 on average) were 29% off, and 100% had the right sign. So ωB97M-V missed our pass mark (tenfold, with differences under 50% off and 85% right in sign). No transition metal's rate was checked, nor the slowing at low pressure. These rates aren't in the simulation.", "MoO2(acac)2": {"fastest_at_400_°C": "MoO2(acac)2 → MoO2(CH3C(O)CHC(CH2)O) + Hacac", "log10 of the calculated channels' forward rate per second at 200, 300 and 400 °C": {"ωB97M-V": [-7.6, -4.1, -1.4], "PBE0-D3(BJ)": [-6.2, -2.9, -0.6], "r²SCAN-D4": [-5.9, -2.7, -0.4], "ωB97M(2)": [-8.1, -4.5, -2.0], "CCSD(T)": [-8.0, -4.4, -1.9]}}, "Si2H6": {"fastest_at_400_°C": "Si2H6 → SiH4 + SiH2", "doubts": ["Some of these results are doubtful; see the notes after them."], "log10 of the calculated channels' forward rate per second at 200, 300 and 400 °C": {"ωB97M-V": [-7.6, -3.8, -1.2], "PBE0-D3(BJ)": [-9.8, -5.4, -2.5], "r²SCAN-D4": [-9.9, -5.5, -2.6], "ωB97M(2)": [-8.0, -4.1, -1.5], "CCSD(T)": [-8.0, -4.1, -1.5]}, "notes_on_the_results": {"doubts": ["This molecule is one of the check's. At 327 °C and high pressure, ωB97M-V's rate for single molecules is 25 times too fast."]}}}}, "simulated_growth": {"about": "Simulated every 25 °C. Growth is the metal's atoms a nm² in the last cycle, and counts from 0.15. It's unlimited, as in chemical vapour deposition, if it's over 30 or if a dose of the precursor by itself still deposits over a quarter as much after 200 to 1,900 s of it, on the shared steps, which lack any traps or routes that this cycle's add. That deposit may then still be changing, by tenfold or more. What one reactant deposits otherwise is named at about that share, and etching is a net loss of the metal. Such rates assume an endless supply of gas. Self-limited growth needn't be saturated, since the cycle may clear the residues that stop a reactant by itself. A window is where growth is self-limited, the metal's share of the deposit is within 9 at.% of the film's, the precursor doesn't go on depositing with its residues, and no foreign solid is named. One is named only if it's favoured at the end of every dose (in unlimited growth, of the precursor's), among the elements and the incomplete set of compounds, nearly all binary, that were calculated. The face also has to hold over one atom a nm² of each of its foreign elements, even if only in whole ligands, so a solid may be favoured within a window too. Of several, the one that gains most for each of its atoms is named, though another may be more stable. All four functionals put every checked deposition from a halide, a carbonyl or RuO4 too far uphill, by about half of its enthalpy's mean size, so a lack of growth, or etching, may be false even where they agree.", "doubt": "In the model all sites are alike, and each fragment and top has the best place that was found, so on this face every site can act as the step's edge, and the terraces have no paths of their own. As the precursor lands, a ligand already lets go of much of its hold on the metal, so its binding includes that, and its first barriers aren't those of the whole molecule. Whether a search finds such a form is partly chance, and can make similar precursors' binding differ by over 2 eV. The precursor's carbon has no sink in the model's main runs, so any that stays shuts the face, and limits the growth by assumption. A lack of deposition by the precursor alone, or a window's upper end, is therefore no sign that it's stable. In the other limit, if its carbon can also become graphite with no barrier, which may be too easy, the precursor alone first goes on depositing at 500 °C in rev-vdW-DF2. Only bare C atoms and chains become graphite, so any other fragments can jam the face, and delay that by over 100 K. Near or below the simulated amounts of C*, DFT's layers rebuild the face or react, so their saturation is unsure, and a real face may go on reacting.", "rev-vdW-DF2": {"outcomes": {"50 to 100 °C": "no growth of Mo, with solid MoSi2 favoured", "125 to 175 °C": "no growth of Mo, with solid SiO2 favoured", "200 °C": "no growth of Mo, with solid SiC favoured", "225 to 650 °C": "no growth of Mo, with solid MoSi2 favoured"}, "°C": [100, 150, 200, 250, 300, 350, 400], "Mo in a cycle": [0, 0, 0, 0.005, 0, 0, 0], "Mo from the precursor alone, with no sink for its carbon": [0, 0, 0, 0, 0.022, 0, 0], "Mo from the precursor alone, if its residues can form solids, and its carbon graphite, with no barrier": [0, 0, 0, 0, 0, 0, 0], "C left in broken ligands by its first dose": [9.3, 8.4, 9.2], "at_400_°C_where_the_cycles_give_no_growth": {"left_on_each_nm2": {"Si*": 16, "C2*": 5.1, "C*": 2.3}, "most_limiting_step": "The face is still slowly filling with C, of which the doses remove less than they bring."}}, "r²SCAN+rVV10": {"outcomes": {"50 °C": "no growth of Mo, with solid SiO2 favoured", "75 to 100 °C": "no growth of Mo, with solid MoSi2 favoured", "125 to 225 °C": "no growth of Mo, with solid SiO2 favoured", "250 °C": "no growth of Mo, with solid SiC favoured", "275 to 650 °C": "no growth of Mo, with solid MoSi2 favoured"}, "°C": [100, 150, 200, 250, 300, 350, 400], "Mo in a cycle": [0, 0, 0, 0, 0, 0, 0], "Mo from the precursor alone, with no sink for its carbon": [0, 0, 0, 0, 0, 0.015, 0], "Mo from the precursor alone, if its residues can form solids, and its carbon graphite, with no barrier": [0, 0.0065, 0.0052, 0, 0, 0, 0], "still_changing_in_the_last_cycle": "350 °C", "C left in broken ligands by its first dose": [10, 8.7], "at_400_°C_where_the_cycles_give_no_growth": {"left_on_each_nm2": {"Si*": 16, "C2*": 6.2, "C*": 0.8}, "most_limiting_step": "The face is still slowly filling with C, of which the doses remove less than they bring."}}, "optB88-vdW": {"outcomes": {"50 to 200 °C": "no growth of Mo, with solid SiO2 favoured", "225 to 375 °C": "no growth of Mo, with solid SiC favoured", "400 to 650 °C": "no growth of Mo, with solid Si favoured"}, "°C": [100, 150, 200, 250, 300, 350, 400], "Mo in a cycle": [0, 0, 0, 0, 0, 0, 0], "Mo from the precursor alone, with no sink for its carbon": [0, 0, 0, 0, 0.019, 0, 0], "Mo from the precursor alone, if its residues can form solids, and its carbon graphite, with no barrier": [0, 0, 0, 0, 0, 0, 0], "C left in broken ligands by its first dose": [8.2, 8.5], "at_400_°C_where_the_cycles_give_no_growth": {"left_on_each_nm2": {"Si*": 16, "C2*": 5.5, "C*": 1.8}, "most_limiting_step": "The face is still slowly filling with C, of which the doses remove less than they bring."}}, "RPBE": {"outcomes": {"50 to 150 °C": "no growth of Mo, with solid MoSi2 favoured", "175 to 200 °C": "no growth of Mo, with solid SiO2 favoured", "225 to 650 °C": "no growth of Mo, with solid MoSi2 favoured"}, "°C": [100, 150, 200, 250, 300, 350, 400], "Mo in a cycle": [0, 0, 0, 0, 0, 0.012, 0], "Mo from the precursor alone, with no sink for its carbon": [0, 0, 0, 0, 0, 0.016, 0], "Mo from the precursor alone, if its residues can form solids, and its carbon graphite, with no barrier": [0, 0, -0.0098, 0, 0, 0, 0.12], "still_changing_in_the_last_cycle": "350 °C", "C left in broken ligands by its first dose": [8.9, 10, 9.9, 9.8, 7.7, 6.8, 6.1], "at_400_°C_where_the_cycles_give_no_growth": {"left_on_each_nm2": {"Si*": 16, "C*": 4.5, "C2*": 2.7}, "most_limiting_step": "The face is still slowly filling with C, of which the doses remove less than they bring."}}, "rev-vdW-DF2, if every adsorbate crowds every other": {"50 °C": "no growth of Mo, with solid MoC favoured", "75 to 125 °C": "no growth of Mo, with solid SiO2 favoured", "150 to 225 °C": "no growth of Mo, with solid C favoured", "250 °C": "no growth of Mo, with solid SiO2 favoured", "275 °C": "no growth of Mo, with solid C favoured", "300 to 400 °C": "no growth of Mo, with solid SiO2 favoured", "425 to 650 °C": "no growth of Mo, with solid MoSi2 favoured"}}, "one_simulated_cycle": {"about": "Cycle 100 of rev-vdW-DF2's simulation at 400 °C, on each nm². Only the largest amounts are given.", "doses": [{"dose": "MoO2(acac)2", "gases_given_off_less_taken_up": {}, "left_after_its_purge": {"Si*": 16, "C2*": 5.1, "C*": 2.3}}, {"dose": "Si2H6", "gases_given_off_less_taken_up": {}, "left_after_its_purge": {"Si*": 16, "C2*": 5.1, "C*": 2.3}}]}, "simulated_window_up_to_400_°C": {"rev-vdW-DF2": "none", "r²SCAN+rVV10": "none", "optB88-vdW": "none", "RPBE": "none", "agreement": "No functional has one.", "rev-vdW-DF2, if every adsorbate crowds every other": "none"}}